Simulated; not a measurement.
{"formula": "Al(OH)3", "space_group": "P2_1/c", "property": "Bader charges", "method": {"name": "r²SCAN+rVV10, with Bader's analysis of the density", "program": "our DFT code", "known_error": "In our tests on over 100 crystals, our DFT code's and VASP's mean charges of an element differed by 0.01 e in the median, and by about 0.3 e at most, in perchlorates, where our DFT code's match a calculation with all the electrons."}, "notes": ["A Bader charge is not an oxidation state: in a salt it's usually smaller, and in an alloy it also counts how the atoms share the space.", "Our own script averages the atoms' charges, and gives any maximum of the density on a bond between two like atoms of a non-metal or metalloid to those atoms.", "The remaining notes are on the crystal's structure and ground state.", "A real form can lie above another if it is made at high pressure or temperature. DFT can also misrank two forms, as r²SCAN puts rutile above anatase, and hcp Co above bcc.", "The gap in r²SCAN+rVV10 is typically 20 to 30% too narrow, by our tests."], "values": {"mean_charges_e": {"Al": 2.6, "O": -1.47, "H": 0.61}, "mean_basin_volumes_Å3": {"Al": 3.2, "O": 13.7, "H": 1.9}}, "structure": {"cell": {"a": 5.026, "b": 8.605, "c": 10.503, "beta": 118.28}, "sites": [["Al", "4e", 0.0298, 0.1653, 0.5035], ["Al", "4e", 0.4635, 0.6678, 0.4966], ["O", "4e", 0.1627, 0.6929, 0.8826], ["O", "4e", 0.2453, 0.1765, 0.3954], ["O", "4e", 0.2436, 0.5097, 0.1131], ["O", "4e", 0.2535, 0.6721, 0.6087], ["O", "4e", 0.2603, 0.0114, 0.8877], ["O", "4e", 0.3389, 0.1913, 0.1178], ["H", "4e", 0.0263, 0.7319, 0.7862], ["H", "4e", 0.0593, 0.0395, 0.8708], ["H", "4e", 0.2579, 0.5057, 0.2091], ["H", "4e", 0.2935, 0.0957, 0.1509], ["H", "4e", 0.3333, 0.0802, 0.3849], ["H", "4e", 0.386, 0.7044, 0.7084]], "relaxed_in": "r²SCAN+rVV10", "starting_structure": "a measured one from the Crystallography Open Database"}, "ground_state": {"method": "r²SCAN+rVV10", "program": "our DFT code", "energy_above_hull_meV_per_atom": 12, "magnetic_order": "none"}, "notes_on_the_results": {"notes": ["The remaining notes are on the crystal's structure and ground state.", "The crystal lies 12 meV per atom above another structure of this formula, one from the Materials Project in space group P2_12_12_1."]}, "run_times": {"this_property": ["Our DFT code, r²SCAN+rVV10 single point with Bader charges (56 atoms, 90 k-points): 25 s on 16 vCPUs (AMD EPYC)."]}}